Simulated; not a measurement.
{"film": "amorphous In–Ga–Zn oxide (In:Ga:Zn = 4:1:1)", "defect": "an oxygen vacancy", "method": "Plane-wave PAW DFT in VASP 6.6.1, with the potentials In_d, Ga_d_GW, Zn, O and H, at 450 eV, in a periodic amorphous cell of about 72 metal atoms, made self-consistent at the one k-point (¼, ¼, ¼). Each run begins with a rough one in PBEsol, which in a charged cell gives a BRMIX warning, as it starts from neutral atoms. Every run is a single point at a structure that r²SCAN relaxed in our DFT code, in a cell that a learned potential had quenched. A defect's structure is a minimum from a search about one site. It needn't be the lowest there, nor its charge the stable one. The cell has one defect for about 100 O, and a uniform background cancels any charge. Its O are matched to the perfect film's by the least movement, which also names any vacant site, and a distance from the defect is from the nearest of that site and its H. The O K edge is the absorption of X-rays by one O's 1s electron, in the dipole approximation, as the mean of three polarisations. The cell is made self-consistent, without spin, with a whole 1s electron or half of one taken from that O and from the cell, in the meta-GGA r²SCAN or LAK. With that density held, the empty levels are found at four special k-points. A line's energy is its level, plus the cost in total energy of the whole hole in the same functional, plus one constant for each method, which puts crystalline ZnO's highest peak at 537.6 eV, the median of seven published spectra, which span 1.1 eV. Lines are Gaussians, 1 eV wide at half height, and there are no vibrations or excitations of a second electron. Everything is for 528 to 548 eV. The edge is where the cross-section first reaches 0.25 Mb, the mean energy is weighted by it, and a peak is a maximum that stands out by 3% of the highest. An initial-state shift is the depth of r²SCAN's 1s level with no hole, less the mean in the perfect cell. For that, the levels of the half of the atoms that lie furthest from the defect are aligned with the perfect cell's. The O is the hydroxyl's, or at a vacancy the one within 4 Å whose level the vacancy changes most, up or down. It's compared with the O at the same site of the perfect film. A film's spectrum would be the mean over all its O. The initial-state shifts aren't corrected for the charged defect's periodic images or background. In, Ga and Zn count as bonded to O within 2.65, 2.35 and 2.5 Å, and to H within 2.45, 2.2 and 2.25, and H to O within 1.3.", "film's_making": "The film is modelled by 7 cubic, periodic and stoichiometric cells of 174 atoms, with no surface and no hydrogen of their own. A learned potential cooled each from a melt, at 10 K/ps from 1,900 to 700 K, at no pressure. 1 more of this film's cells was dropped for beginning to crystallise. r²SCAN relaxed the cells to zero pressure, though a cube keeps a shear stress of about 1 GPa, and aged them: it put a vacancy (neutral, and +2) or a proton at each O, or a hydride beside each metal atom, relaxed, undid that and relaxed again, and kept any form that was over 0.04 eV lower with no O–O or metal–metal bond. A wider search can still find lower ones. A sputtered or ALD film isn't made so, and its structure may differ.", "known_errors": "At three sites in r²SCAN with a whole hole, a 3×3×3 mesh in place of the four k-points changed the cross-section by 1% on average, and moved the edge and peaks by at most 0.1 eV, though a faint peak can come or go. No larger cell was tried, and no second code has repeated a spectrum.", "lab_check": "Six measured peaks of crystalline β-Ga₂O₃, In₂O₃ and Mg(OH)₂ were compared with our nearest ones. On the scale that we had fixed beforehand, from the highest peaks of ZnO and MgO, r²SCAN's with a whole hole were 1.0 eV off on average, or 30% of the peaks' spacing, which misses our bar of 15%. That matched different peaks of MgO, so after seeing the spectra we set the scale here on ZnO alone. On it the miss is 0.5 eV (15%) with a whole hole in either functional, which is no fresh test. Half a hole does as well on the oxides, but gives no separate first peak in the hydroxide. The heights weren't checked, and we found no measured spectrum of a film like these or of a defect.", "series": "O K edges: oxygen vacancies in amorphous In–Ga–Zn oxide (In:Ga:Zn = 4:1:1)", "cell": {"name": "cell 5, site 103", "atoms_with_no_defect": "In48 Ga12 Zn12 O102", "side_Å": 13.17, "film's_density_g/cm³": 6.37}, "charge": "+2", "metals_about_the_vacant_site_in_the_perfect_film": "In2Zn", "atoms_within_4_Å_of_the_defect_or_described_below,_by_their_numbers_in_this_cell,_xyz_in_Å": "the vacant site: 0.00 0.00 0.00; O 74: 1.49 0.33 0.19; Zn 71: 0.73 1.13 -1.37; In 23: 0.93 -1.70 -0.13; O 160: -0.49 -1.37 1.59; In 1: -2.11 -0.82 -0.02; O 94: -0.93 -2.05 -1.12; O 111: -2.39 0.82 1.34; O 144: -0.59 0.75 -2.78; O 87: -0.34 2.81 -0.97; O 92: 0.08 2.23 2.06; In 29: -0.92 0.50 2.90; In 47: -1.61 2.69 0.65; In 12: 2.19 1.63 1.84; O 168: 1.83 -1.90 -2.10; O 125: 2.41 2.16 -1.78; O 158: -3.41 -0.09 -1.43; O 72: 2.52 -2.83 0.56; O 110: 2.45 -0.22 3.05; In 41: -2.26 1.96 -2.60", "about_this_form": ["The perfect film here is a lower form of the cell, to which the search for this defect led."], "O": "atom 160", "is": "the most changed O within 4 Å", "neighbours_(and_how_many_O_each_metal_has)": "In at 2.18 Å (5 O), In at 2.26 Å (5 O), In at 2.31 Å (6 O), In at 2.35 Å (5 O)", "from_the_defect_Å": 2.15, "in_the_perfect_film": "Ga at 2.01 Å (6 O), In at 2.14 Å (5 O), In at 2.19 Å (6 O)", "moved_from_there_Å": 1.08, "initial-state_shift_in_r²SCAN_eV": 0.15, "of_which_the_change_from_the_perfect_film_eV": 0.36, "absorption_in_the_perfect_film": {"cross-section_in_Mb_at_every_0.5_eV_from_528_eV": {"r²SCAN, whole hole": "0.00 0.00 0.00 0.01 0.03 0.11 0.29 0.51 0.68 0.81 0.81 0.71 0.69 0.72 0.65 0.57 0.61 0.63 0.58 0.57 0.59 0.62 0.66 0.71 0.70 0.65 0.62 0.57 0.49 0.39 0.30 0.26 0.26 0.28 0.32 0.36 0.39 0.38 0.34 0.30 0.31", "r²SCAN, half a hole": "0.00 0.00 0.00 0.02 0.07 0.18 0.36 0.57 0.74 0.84 0.88 0.79 0.76 0.77 0.70 0.73 0.79 0.72 0.66 0.66 0.70 0.72 0.76 0.84 0.85 0.84 0.82 0.76 0.63 0.47 0.37 0.32 0.31 0.34 0.38 0.42 0.44 0.41 0.36 0.35 0.36", "LAK, whole hole": "0.00 0.00 0.00 0.01 0.04 0.14 0.32 0.51 0.66 0.76 0.75 0.68 0.67 0.71 0.66 0.58 0.60 0.61 0.56 0.53 0.55 0.58 0.62 0.68 0.69 0.64 0.61 0.56 0.49 0.41 0.32 0.26 0.25 0.28 0.32 0.36 0.38 0.38 0.34 0.31 0.31"}, "peaks_in_eV_(and_Mb)": {"r²SCAN, whole hole": "532.7 (0.83), 534.4 (0.72), 536.3 (0.63), 539.7 (0.71), 546.2 (0.39)", "r²SCAN, half a hole": "532.8 (0.88), 535.9 (0.79), 539.8 (0.85), 546.0 (0.44)", "LAK, whole hole": "532.7 (0.77), 534.5 (0.71), 536.3 (0.62), 539.8 (0.70), 546.2 (0.38)"}, "edge_eV": {"r²SCAN, whole hole": 530.91, "r²SCAN, half a hole": 530.71, "LAK, whole hole": 530.82}, "mean_energy_eV": {"r²SCAN, whole hole": 538.21, "r²SCAN, half a hole": 538.29, "LAK, whole hole": 538.23}}, "absorption_with_the_defect": {"cross-section_in_Mb_at_every_0.5_eV_from_528_eV": {"r²SCAN, whole hole": "0.00 0.00 0.00 0.00 0.01 0.08 0.31 0.71 1.09 1.15 0.95 0.70 0.53 0.49 0.44 0.37 0.38 0.48 0.64 0.70 0.67 0.68 0.74 0.79 0.71 0.53 0.43 0.39 0.35 0.31 0.31 0.31 0.31 0.31 0.31 0.31 0.30 0.31 0.33 0.35 0.36", "r²SCAN, half a hole": "0.00 0.00 0.00 0.01 0.05 0.17 0.39 0.76 1.14 1.26 1.14 0.91 0.75 0.61 0.47 0.42 0.48 0.62 0.72 0.76 0.77 0.79 0.88 1.00 0.92 0.72 0.61 0.51 0.42 0.39 0.35 0.34 0.35 0.37 0.37 0.35 0.34 0.35 0.37 0.39 0.37", "LAK, whole hole": "0.00 0.00 0.00 0.00 0.01 0.10 0.36 0.77 1.10 1.10 0.88 0.66 0.50 0.47 0.44 0.37 0.37 0.45 0.61 0.67 0.64 0.64 0.70 0.76 0.69 0.53 0.42 0.40 0.37 0.33 0.33 0.32 0.31 0.30 0.30 0.30 0.29 0.30 0.33 0.34 0.35"}, "peaks_in_eV_(and_Mb)": {"r²SCAN, whole hole": "532.3 (1.17), 539.5 (0.79)", "r²SCAN, half a hole": "532.5 (1.26), 539.6 (1.00), 544.8 (0.38)", "LAK, whole hole": "532.2 (1.14), 539.5 (0.76)"}, "edge_eV": {"r²SCAN, whole hole": 530.91, "r²SCAN, half a hole": 530.72, "LAK, whole hole": 530.83}, "mean_energy_eV": {"r²SCAN, whole hole": 537.92, "r²SCAN, half a hole": 537.91, "LAK, whole hole": 537.91}}, "change_from_the_perfect_film_eV": {"edge": {"r²SCAN, whole hole": 0.0, "r²SCAN, half a hole": 0.01, "LAK, whole hole": 0.01}, "mean energy": {"r²SCAN, whole hole": -0.3, "r²SCAN, half a hole": -0.38, "LAK, whole hole": -0.32}}, "run_times": ["r²SCAN ground state, with core levels and field gradients, in VASP, 2 runs (173 to 174 atoms): 634 to 896 s each on 16 vCPUs (AMD EPYC, Intel Xeon).", "r²SCAN single point with a core hole, and its absorption at that density, in VASP, 2 runs (173 to 174 atoms): 1,701 to 5,061 s each on 16 vCPUs (AMD EPYC).", "r²SCAN single point with half a core hole, and its absorption at that density, in VASP, 2 runs (173 to 174 atoms): 2,154 to 3,011 s each on 16 vCPUs (AMD EPYC).", "LAK single point with a core hole, and its absorption at that density, in VASP, 2 runs (173 to 174 atoms): 2,522 to 3,334 s each on 16 vCPUs (AMD EPYC).", "LAK ground state, with core levels and field gradients, in VASP, 2 runs (173 to 174 atoms): 539 to 708 s each on 16 vCPUs (AMD EPYC)."]}